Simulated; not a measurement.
{"formula": "Ba2MgAs2", "space_group": "Cmc2_1", "property": "point defect", "of": {"defect": "Ba on Mg's site"}, "method": {"name": "DD-RSH-CAM supercell at one k-point, with the atoms held where r²SCAN+rVV10 left them after a search in PBEsol, and corrected for its size", "program": "VASP 6.6.1, with our DFT code for the band gap and the permittivities, and pydefect 0.10.1 for the correction"}, "notes": ["Charges from +2 to −2 were calculated, in a supercell of 50 atoms whose images lie 12.1 Å apart. There, at one mean-value k-point, away from Γ, VASP relaxed 15 defect structures with PBEsol, and then, with r²SCAN+rVV10, the best at each charge that the defect held. A relaxation stops, often at its first step in the second functional, once it is predicted to gain under 4 meV more in the first or 8 meV in the second, and that gain is counted. One that runs out of steps may have up to 50 meV left. The size correction (after Kumagai and Oba) uses a static permittivity of 15.2 to 15.7 by axis.", "An electron that might trap itself beside it wasn't sought. Only the nearest neighbours are listed, so longer bonds may be left out.", "The remaining notes are on the crystal's structure and ground state.", "The gap in r²SCAN+rVV10 is typically 20 to 30% too narrow, by our tests."], "caution": "Some of these results are doubtful; see the notes after them.", "values": {"host_band_gap_eV": 1.6, "stable_charges": [0], "transition_levels": []}, "structure": {"cell": {"a": 4.58, "b": 17.3, "c": 8.138}, "sites": [["Ba", "4a", 0, 0.0422, 0], ["Ba", "4a", 0, 0.2037, 0.3275], ["Mg", "4a", 0, 0.4072, 0.1411], ["As", "4a", 0, 0.168, 0.7135], ["As", "4a", 0, 0.4437, 0.8031]], "relaxed_in": "r²SCAN+rVV10", "starting_structure": "a calculated one from the Open Quantum Materials Database"}, "ground_state": {"method": "r²SCAN+rVV10", "program": "our DFT code", "energy_above_hull_meV_per_atom": 0, "magnetic_order": "none"}, "notes_on_the_results": {"notes": ["VASP then ran DD-RSH-CAM on two of the defect's structures and on the perfect cell, with the atoms held. Those are the states that were stable in r²SCAN or might become so, and the hybrid hasn't tested any other charge. The valence-band top is the perfect cell's highest level, moved by r²SCAN's step from its k-point to the true top, and the gap of 1.6 eV is DD-RSH-CAM's by our DFT code. DD-RSH-CAM's share of exact exchange falls from 100% at short range to 12% at long range, which is the inverse of the crystal's electronic permittivity, and is half way between at 0.4 Å.", "The defect is neutral at every Fermi level, with no level found in the gap. No positive state was found to be stable in the gap (though the crossing (+1/0) lies only 0.08 eV inside the valence band). No negative state was found to be stable in the gap.", "Counting from the valence-band top, the study from r²SCAN+rVV10's energies, in HSE06's gap of 1.5 eV, has no level in the gap.", "At a charge of 0, it has 4 As at 3.06 to 3.14 Å and 2 Ba at 3.55 Å, where Mg had 4 As at 2.70 to 2.90 Å and 2 Ba at 3.47 Å.", "Another form of this crystal is 2 meV per atom lower, so this one may be unstable to a distortion that this supercell can't hold."], "on_the_method": {"known_error": "This sort of defect wasn't checked systematically, but donors' levels deeper than 0.1 eV were 0.4 eV from measured ones on average, and anion vacancies' 0.2 eV."}}, "run_times": {"this_property": ["Our DFT code, r²SCAN DFPT permittivity and Born charges with their ground state (10 atoms, 80 k-points, further k-points of its own for the field's response): 56 s on 16 vCPUs (AMD EPYC).", "Our DFT code, RPA@r²SCAN dielectric matrix at one q-point with its ground state (10 atoms, 3 k-points, 1,345 empty bands, 150 eV screening cutoff): 66 s on 16 vCPUs (Intel Xeon).", "Our DFT code, DD-RSH-CAM single point (10 atoms, 48 k-points): 1.8 min on 16 vCPUs (Intel Xeon).", "Our DFT code, DD-RSH-CAM's screened stand-in single point with band energies (10 atoms, 48 k-points, bands at 2 k-points): 2.9 min on 16 vCPUs (Intel Xeon).", "Our DFT code, r²SCAN single point, 2 runs (10 atoms): 12 s (36 k-points) and 25 s (144 k-points) on 4 vCPUs (AMD EPYC).", "Our DFT code, r²SCAN single point with band energies, 2 runs (10 atoms, 36 k-points): 18 s (bands at 17 k-points) and 36 s (bands at 62 k-points) on 4 vCPUs (AMD EPYC).", "Our DFT code, HSE06 single point with band energies (10 atoms, 48 k-points, bands at 2 k-points): 2.8 min on 16 vCPUs (AMD EPYC).", "Our DFT code, r²SCAN single point with band energies (10 atoms, 80 k-points, bands at 4 k-points): 18 s on 4 vCPUs (AMD EPYC).", "Our DFT code, r²SCAN DFPT Γ-point phonons, permittivity and Born charges with their ground state (10 atoms, 80 k-points, further k-points of its own for the field's response): 79 s on 16 vCPUs (AMD EPYC).", "pydefect, finite-size charge corrections, 16 runs: 2 to 3 s each on 4 vCPUs, summing to 35 s.", "Its runs, timed or not, include those on the perfect crystal, and the semilocal search for the defect's structures."]}}